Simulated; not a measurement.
{"formula": "Lu3Ni5O12", "space_group": "Ia-3d", "property": "effective masses", "method": {"name": "r²SCAN+U without spin–orbit coupling or phonons, as the bare bands' conductivity masses, averaged over each edge's carriers at 300 K", "program": "The DFT code and BoltzTraP2 26.3.1"}, "notes": ["The distance to the next band is the least at one k-point, among the states within 0.1 eV of the edge.", "The masses are averaged over magnetic domains.", "r²SCAN puts lutetium's filled 4f level too high, so it may form the valence top here or mix into it, where a real crystal's doesn't.", "The moments are held in their order, which a real crystal may have lost at 300 K. Another order, even of nearly the same energy, can halve or double a heavy mass.", "These masses can depend strongly on the U, and with the same U two codes differed by a quarter in one of our tests. Real carriers in such a crystal may hop as small polarons, which are left out.", "Coordinates of k are in the reciprocal axes of the conventional cell.", "The remaining notes are on the crystal's structure and ground state.", "In our tests on oxides of divalent Mn or Ni, the gap in r²SCAN with a U was mostly too narrow, by up to 1.8 eV.", "r²SCAN+U can choose the wrong magnetic order, or give one to a crystal that really has none."], "caution": "Some of these results are doubtful; see the notes after them.", "values": {"electron_mass_mₑ": 7.2, "electron_density_of_states_mass_mₑ": 10, "effective_density_of_conduction_states_at_300_K_per_cm3": 8.1e+20, "conduction_bottom_at": "near k = (0.47, 0.07, 0)", "distance_to_the_next_conduction_band_of_its_spin_eV": 0.0, "hole_mass_mₑ": 5.3, "hole_density_of_states_mass_mₑ": 6.8, "effective_density_of_valence_states_at_300_K_per_cm3": 4.4e+20, "valence_top_at": "N", "distance_to_the_next_valence_band_of_its_spin_eV": 0.0}, "structure": {"cell": {"a": 12.072}, "sites": [["Lu", "24c", 0.125, 0, 0.25], ["Ni", "16a", 0, 0, 0], ["Ni", "24d", 0.375, 0, 0.25], ["O", "96h", 0.0256, 0.0568, 0.6497]], "relaxed_in": "r²SCAN+U (U = 2.4 eV on Ni)", "starting_structure": "a calculated one from the Alexandria database"}, "ground_state": {"method": "r²SCAN+U", "program": "dft", "energy_above_hull_meV_per_atom": 116, "magnetic_order": "antiferromagnetic", "kind_of_order_is_decided_in_this_method": false}, "notes_on_the_results": {"notes": ["HSE06 puts the conduction bottom at Γ, so the electrons' masses may differ from these.", "The gap of these bands, 0.56 eV, is well under HSE06's, 1.79, but HSE06 can overstate the gaps of such compounds, so either may be the nearer.", "The real crystal may be a metal, without these band edges.", "The remaining notes are on the crystal's structure and ground state.", "The magnetic order is undecided, since the order that was lowest in rougher runs has no final run on this structure.", "The pattern of the opposed spins is in doubt, since the order that was lowest in rougher runs seems to lack a change of structure by which the ground state gained.", "In its magnetic order, a distortion strains the crystal by up to 0.2% and shifts atoms by up to 0.09 Å, which is averaged out in the structure that is given."], "on_the_method": {"known_error": "We have no test on magnets or on bands as narrow as its electrons' and holes', whose masses depend strongly on the functional and the U, and whose real carriers often hop as small polarons."}}, "run_times": {"this_property": ["r²SCAN+U single point with band energies, 17 runs (80 atoms, 45 k-points, spin-polarised): from 93 s (bands at 1 k-point) to 6.5 min (bands at 80 k-points) on 16 vCPUs, summing to 73 min.", "BoltzTraP2, band interpolation and Boltzmann transport (80 atoms, 18 bands, 509 irreducible k-points): 9 s on 4 vCPUs (Intel Xeon).", "Together these used 20 vCPU-hours."]}}